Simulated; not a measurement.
{"material": "amorphous Si₀.₈Zr₀.₂O₂ on GaN", "family": "amorphous insulators on GaN and silicon carbide", "design": {"channel": "GaN", "host": "Si", "guest": "Zr", "share": 0.2, "nitrogen": 0}, "what": "one periodic stack of amorphous Si₀.₈Zr₀.₂O₂ and GaN(0001), with two interfaces", "formula": "Ga120Zr8H18N120O89Si32", "method": "Quenched from the melt with the learned potential PET-MAD, and partly relaxed in r²SCAN with the channel's inner planes held. The barriers use this stack's line-up, HSE06 edges for the channel, and dielectric-dependent PBE0 edges for the vibrating glass. The channel is two mirrored halves, whose backs are capped with hydrogen and face each other across a gap.", "check_against_measurements": {"summary": "Barriers for holes were compared with 18 photoemission values from three groups, mostly of simple oxides on GaN. A change of insulator within one group's values was 0.63 eV off, against 1.03 eV for predicting no change, but among the metal oxides alone it was hardly better than predicting no change. Barriers for electrons failed the same check (1.6 eV off, no better than no change), and oxynitrides, the interface's own dipole and the other properties are unchecked.", "properties": {"barrier for holes": {"bar": "missed, with an error in a change of 0.63 eV, where 0.5 was allowed and predicting no change gives 1.03", "least_change_taken_as_resolved": "0.65 eV"}}, "failed": {"barrier for electrons": "an error in a change of 1.63 eV, against a bar of 0.50 and 1.60 for predicting no change"}}, "known_limit": "Against 12 measured cases on GaN and SiC, ten of this method's conduction edges were within about 0.8 eV, as often high as low. MgO's was about 3 eV too low, and that of an oxide of Al and Ti 1.5 eV too high. So a change in the barrier for electrons between insulators was no better than predicting none.", "caveats": ["By our own rule, a cell is partly crystallised if its cations' strongest Bragg peak is over half a perfect crystal's. Glassy ones have 0.15 to 0.4 of it, and some lie between.", "The hybrid's gaps of these glasses can miss those of real films by about 2 eV either way. Silica's is 9.9 eV against a measured 8.9 (Afanas'ev and Stesmans, 2000), and MgO's barriers on GaN are 2.3 eV for holes and 0.1 for electrons, against a measured 1.2 and 2.8 (Supardan and colleagues, 2019)."], "against_photoemission": "This very pair wasn't compared. In the check's SiO₂ on GaN, the barrier for holes is within 0.1 eV of the median of 2 series of measurements (whose values span 1.2 eV). This design may miss by another amount.", "quench_ps": 13.8, "partly_crystallised": false, "strongest_bragg_peak_of_the_cations": 0.176, "barriers_ev": {"electrons": 3.262, "holes": 2.565}, "r2scan_gap_at_one_k_point_ev": 1.829, "largest_force_left_ev_angstrom": 0.09, "structure_from_learned_potential": {"lattice_angstrom": [[9.567, 5.524, 0.0], [-9.567, 5.524, 0.0], [0.0, 0.0, 47.781]], "sites_fractional": [["Ga", 0.0002, 0.5027, 0.588], ["Ga", 0.1689, 0.8325, 0.5902], ["Ga", 0.0014, 0.003, 0.5884], ["Ga", 0.1659, 0.3357, 0.5895], ["Ga", 0.3288, 0.675, 0.5859], ["Ga", 0.3355, 0.1626, 0.587], ["Ga", 0.4948, 0.4968, 0.5886], ["Ga", 0.6642, 0.8359, 0.5825], ["Ga", 0.5053, 0.9973, 0.5879], ["Ga", 0.6688, 0.3381, 0.5857], ["Ga", 0.8376, 0.6738, 0.5886], ["Ga", 0.8326, 0.1705, 0.5859], ["N", 0.1601, 0.6669, 0.5725], ["N", 0.3371, 0.9961, 0.5746], ["N", 0.1686, 0.1693, 0.5753], ["N", 0.3317, 0.504, 0.5756], ["N", 0.4993, 0.8318, 0.5716], ["N", 0.4983, 0.3357, 0.5729], ["N", 0.6625, 0.6649, 0.5757], ["N", 0.8338, 0.0011, 0.574], ["N", 0.6665, 0.1697, 0.5733], ["N", 0.8351, 0.5063, 0.5742], ["N", 0.0022, 0.8388, 0.5735], ["N", 0.0033, 0.3377, 0.5736], ["Ga", 0.1648, 0.6671, 0.5328], ["Ga", 0.3331, 0.9983, 0.5337], ["Ga", 0.1669, 0.1671, 0.5337], ["Ga", 0.3329, 0.5002, 0.5338], ["Ga", 0.499, 0.8332, 0.5316], ["Ga", 0.4996, 0.3335, 0.5327], ["Ga", 0.6663, 0.6648, 0.5332], ["Ga", 0.835, 0.001, 0.5325], ["Ga", 0.6662, 0.1669, 0.5328], ["Ga", 0.8346, 0.5015, 0.5333], ["Ga", 0.001, 0.8342, 0.5335], ["Ga", 0.0016, 0.3353, 0.5332], ["N", 0.0, 0.5, 0.5195], ["N", 0.1667, 0.8333, 0.5195], ["N", 0.0, 0.0, 0.5195], ["N", 0.1667, 0.3333, 0.5195], ["N", 0.3333, 0.6667, 0.5195], ["N", 0.3333, 0.1667, 0.5195], ["N", 0.5, 0.5, 0.5195], ["N", 0.6667, 0.8333, 0.5195], ["N", 0.5, 0.0, 0.5195], ["N", 0.6667, 0.3333, 0.5195], ["N", 0.8333, 0.6667, 0.5195], ["N", 0.8333, 0.1667, 0.5195], ["Ga", 0.0, 0.5, 0.4785], ["Ga", 0.1667, 0.8333, 0.4785], ["Ga", 0.0, 0.0, 0.4785], ["Ga", 0.1667, 0.3333, 0.4785], ["Ga", 0.3333, 0.6667, 0.4785], ["Ga", 0.3333, 0.1667, 0.4785], ["Ga", 0.5, 0.5, 0.4785], ["Ga", 0.6667, 0.8333, 0.4785], ["Ga", 0.5, 0.0, 0.4785], ["Ga", 0.6667, 0.3333, 0.4785], ["Ga", 0.8333, 0.6667, 0.4785], ["Ga", 0.8333, 0.1667, 0.4785], ["N", 0.1667, 0.6667, 0.4651], ["N", 0.3333, 1.0, 0.4651], ["N", 0.1667, 0.1667, 0.4651], ["N", 0.3333, 0.5, 0.4651], ["N", 0.5, 0.8333, 0.4651], ["N", 0.5, 0.3333, 0.4651], ["N", 0.6667, 0.6667, 0.4651], ["N", 0.8333, 1.0, 0.4651], ["N", 0.6667, 0.1667, 0.4651], ["N", 0.8333, 0.5, 0.4651], ["N", 0.0, 0.8333, 0.4651], ["N", 1.0, 0.3333, 0.4651], ["Ga", 0.1667, 0.6667, 0.4241], ["Ga", 0.3333, 1.0, 0.4241], ["Ga", 0.1667, 0.1667, 0.4241], ["Ga", 0.3333, 0.5, 0.4241], ["Ga", 0.5, 0.8333, 0.4241], ["Ga", 0.5, 0.3333, 0.4241], ["Ga", 0.6667, 0.6667, 0.4241], ["Ga", 0.8333, 1.0, 0.4241], ["Ga", 0.6667, 0.1667, 0.4241], ["Ga", 0.8333, 0.5, 0.4241], ["Ga", 0.0, 0.8333, 0.4241], ["Ga", 1.0, 0.3333, 0.4241], ["N", 0.0, 0.5, 0.4107], ["N", 0.1667, 0.8333, 0.4107], ["N", 0.0, 0.0, 0.4107], ["N", 0.1667, 0.3333, 0.4107], ["N", 0.3333, 0.6667, 0.4107], ["N", 0.3333, 0.1667, 0.4107], ["N", 0.5, 0.5, 0.4107], ["N", 0.6667, 0.8333, 0.4107], ["N", 0.5, 0.0, 0.4107], ["N", 0.6667, 0.3333, 0.4107], ["N", 0.8333, 0.6667, 0.4107], ["N", 0.8333, 0.1667, 0.4107], ["Ga", 0.0, 0.5, 0.3698], ["Ga", 0.1667, 0.8333, 0.3698], ["Ga", 0.0, 0.0, 0.3698], ["Ga", 0.1667, 0.3333, 0.3698], ["Ga", 0.3333, 0.6667, 0.3698], ["Ga", 0.3333, 0.1667, 0.3698], ["Ga", 0.5, 0.5, 0.3698], ["Ga", 0.6667, 0.8333, 0.3698], ["Ga", 0.5, 0.0, 0.3698], ["Ga", 0.6667, 0.3333, 0.3698], ["Ga", 0.8333, 0.6667, 0.3698], ["Ga", 0.8333, 0.1667, 0.3698], ["N", 0.1667, 0.6667, 0.3564], ["N", 0.3333, 1.0, 0.3564], ["N", 0.1667, 0.1667, 0.3564], ["N", 0.3333, 0.5, 0.3564], ["N", 0.5, 0.8333, 0.3564], ["N", 0.5, 0.3333, 0.3564], ["N", 0.6667, 0.6667, 0.3564], ["N", 0.8333, 1.0, 0.3564], ["N", 0.6667, 0.1667, 0.3564], ["N", 0.8333, 0.5, 0.3564], ["N", 0.0, 0.8333, 0.3564], ["N", 1.0, 0.3333, 0.3564], ["H", 0.3333, 1.0, 0.335], ["H", 0.1667, 0.1667, 0.335], ["H", 0.3333, 0.5, 0.335], ["H", 0.5, 0.8333, 0.335], ["H", 0.6667, 0.6667, 0.335], ["H", 0.6667, 0.1667, 0.335], ["H", 0.8333, 0.5, 0.335], ["H", 0.0, 0.8333, 0.335], ["H", 1.0, 0.3333, 0.335], ["Ga", 0.0092, 0.5057, 0.0007], ["Ga", 0.167, 0.8349, 0.0024], ["Ga", 0.9925, 0.0084, 0.9999], ["Ga", 0.1696, 0.3349, 0.999], ["Ga", 0.3403, 0.6756, 0.997], ["Ga", 0.3342, 0.1675, 0.0048], ["Ga", 0.4966, 0.4953, 0.0009], ["Ga", 0.6684, 0.8282, 0.0001], ["Ga", 0.4976, 0.0024, 0.9994], ["Ga", 0.6695, 0.3339, 0.0004], ["Ga", 0.8292, 0.6607, 0.0005], ["Ga", 0.8426, 0.1609, 0.0016], ["N", 0.1746, 0.6724, 0.0141], ["N", 0.3358, 0.0021, 0.0158], ["N", 0.1638, 0.1654, 0.014], ["N", 0.3334, 0.5051, 0.0128], ["N", 0.5069, 0.8398, 0.0128], ["N", 0.5034, 0.3325, 0.0152], ["N", 0.6638, 0.6601, 0.0135], ["N", 0.8258, 0.9905, 0.0164], ["N", 0.6725, 0.1662, 0.0114], ["N", 0.8385, 0.5015, 0.0134], ["N", 0.9931, 0.8349, 0.0115], ["N", 0.0037, 0.335, 0.0131], ["Ga", 0.169, 0.6674, 0.0544], ["Ga", 0.3343, 1.0, 0.0556], ["Ga", 0.1654, 0.1665, 0.0547], ["Ga", 0.3331, 0.5015, 0.0536], ["Ga", 0.5008, 0.834, 0.0537], ["Ga", 0.5012, 0.3341, 0.0553], ["Ga", 0.6661, 0.666, 0.0544], ["Ga", 0.832, 0.9982, 0.0557], ["Ga", 0.6671, 0.1659, 0.0536], ["Ga", 0.8344, 0.5004, 0.0544], ["Ga", 0.9986, 0.8339, 0.0538], ["Ga", 0.0011, 0.3339, 0.0541], ["N", 0.0, 0.5, 0.0678], ["N", 0.1667, 0.8333, 0.0678], ["N", 0.0, 0.0, 0.0678], ["N", 0.1667, 0.3333, 0.0678], ["N", 0.3333, 0.6667, 0.0678], ["N", 0.3333, 0.1667, 0.0678], ["N", 0.5, 0.5, 0.0678], ["N", 0.6667, 0.8333, 0.0678], ["N", 0.5, 0.0, 0.0678], ["N", 0.6667, 0.3333, 0.0678], ["N", 0.8333, 0.6667, 0.0678], ["N", 0.8333, 0.1667, 0.0678], ["Ga", 0.0, 0.5, 0.1087], ["Ga", 0.1667, 0.8333, 0.1087], ["Ga", 0.0, 0.0, 0.1087], ["Ga", 0.1667, 0.3333, 0.1087], ["Ga", 0.3333, 0.6667, 0.1087], ["Ga", 0.3333, 0.1667, 0.1087], ["Ga", 0.5, 0.5, 0.1087], ["Ga", 0.6667, 0.8333, 0.1087], ["Ga", 0.5, 0.0, 0.1087], ["Ga", 0.6667, 0.3333, 0.1087], ["Ga", 0.8333, 0.6667, 0.1087], ["Ga", 0.8333, 0.1667, 0.1087], ["N", 0.1667, 0.6667, 0.1221], ["N", 0.3333, 1.0, 0.1221], ["N", 0.1667, 0.1667, 0.1221], ["N", 0.3333, 0.5, 0.1221], ["N", 0.5, 0.8333, 0.1221], ["N", 0.5, 0.3333, 0.1221], ["N", 0.6667, 0.6667, 0.1221], ["N", 0.8333, 1.0, 0.1221], ["N", 0.6667, 0.1667, 0.1221], ["N", 0.8333, 0.5, 0.1221], ["N", 0.0, 0.8333, 0.1221], ["N", 1.0, 0.3333, 0.1221], ["Ga", 0.1667, 0.6667, 0.1631], ["Ga", 0.3333, 1.0, 0.1631], ["Ga", 0.1667, 0.1667, 0.1631], ["Ga", 0.3333, 0.5, 0.1631], ["Ga", 0.5, 0.8333, 0.1631], ["Ga", 0.5, 0.3333, 0.1631], ["Ga", 0.6667, 0.6667, 0.1631], ["Ga", 0.8333, 1.0, 0.1631], ["Ga", 0.6667, 0.1667, 0.1631], ["Ga", 0.8333, 0.5, 0.1631], ["Ga", 0.0, 0.8333, 0.1631], ["Ga", 1.0, 0.3333, 0.1631], ["N", 0.0, 0.5, 0.1765], ["N", 0.1667, 0.8333, 0.1765], ["N", 0.0, 0.0, 0.1765], ["N", 0.1667, 0.3333, 0.1765], ["N", 0.3333, 0.6667, 0.1765], ["N", 0.3333, 0.1667, 0.1765], ["N", 0.5, 0.5, 0.1765], ["N", 0.6667, 0.8333, 0.1765], ["N", 0.5, 0.0, 0.1765], ["N", 0.6667, 0.3333, 0.1765], ["N", 0.8333, 0.6667, 0.1765], ["N", 0.8333, 0.1667, 0.1765], ["Ga", 0.0, 0.5, 0.2174], ["Ga", 0.1667, 0.8333, 0.2174], ["Ga", 0.0, 0.0, 0.2174], ["Ga", 0.1667, 0.3333, 0.2174], ["Ga", 0.3333, 0.6667, 0.2174], ["Ga", 0.3333, 0.1667, 0.2174], ["Ga", 0.5, 0.5, 0.2174], ["Ga", 0.6667, 0.8333, 0.2174], ["Ga", 0.5, 0.0, 0.2174], ["Ga", 0.6667, 0.3333, 0.2174], ["Ga", 0.8333, 0.6667, 0.2174], ["Ga", 0.8333, 0.1667, 0.2174], ["N", 0.1667, 0.6667, 0.2308], ["N", 0.3333, 1.0, 0.2308], ["N", 0.1667, 0.1667, 0.2308], ["N", 0.3333, 0.5, 0.2308], ["N", 0.5, 0.8333, 0.2308], ["N", 0.5, 0.3333, 0.2308], ["N", 0.6667, 0.6667, 0.2308], ["N", 0.8333, 1.0, 0.2308], ["N", 0.6667, 0.1667, 0.2308], ["N", 0.8333, 0.5, 0.2308], ["N", 0.0, 0.8333, 0.2308], ["N", 1.0, 0.3333, 0.2308], ["H", 0.3333, 1.0, 0.2522], ["H", 0.1667, 0.1667, 0.2522], ["H", 0.3333, 0.5, 0.2522], ["H", 0.5, 0.8333, 0.2522], ["H", 0.6667, 0.6667, 0.2522], ["H", 0.6667, 0.1667, 0.2522], ["H", 0.8333, 0.5, 0.2522], ["H", 0.0, 0.8333, 0.2522], ["H", 1.0, 0.3333, 0.2522], ["O", 0.5054, 0.5785, 0.6859], ["O", 0.4887, 0.4904, 0.7929], ["O", 0.5988, 0.1333, 0.6623], ["O", 0.7135, 0.8146, 0.9624], ["Si", 0.9577, 0.0688, 0.8841], ["O", 0.8776, 0.1929, 0.6223], ["O", 0.4824, 0.1993, 0.893], ["O", 0.4872, 0.6975, 0.8097], ["O", 0.9887, 0.8407, 0.6716], ["O", 0.481, 0.4523, 0.9637], ["O", 0.9653, 0.1423, 0.914], ["Zr", 0.6235, 0.4899, 0.7623], ["Si", 0.2418, 0.8511, 0.8393], ["O", 0.7934, 0.6307, 0.9574], ["Si", 0.5566, 0.2085, 0.6856], ["O", 0.4365, 0.0959, 0.7079], ["Si", 0.8821, 0.1414, 0.9414], ["Zr", 0.3503, 0.4655, 0.6583], ["O", 0.244, 0.8938, 0.7431], ["Si", 0.3415, 0.3237, 0.9509], ["O", 0.627, 0.6204, 0.7354], ["Si", 0.5091, 0.3098, 0.6352], ["O", 0.7395, 0.2669, 0.8218], ["O", 0.4687, 0.1302, 0.8145], ["Si", 0.3115, 0.015, 0.9517], ["O", 0.5059, 0.305, 0.6696], ["O", 0.8442, 0.4665, 0.8608], ["O", 0.0183, 0.5307, 0.6256], ["O", 0.6218, 0.4497, 0.9154], ["O", 0.989, 0.3615, 0.6685], ["O", 0.6661, 0.2887, 0.7114], ["O", 0.7607, 0.7396, 0.9103], ["O", 0.8478, 0.7272, 0.6251], ["O", 0.6596, 0.6993, 0.8585], ["O", 0.2419, 0.0119, 0.9217], ["O", 0.0371, 0.7594, 0.9053], ["O", 0.75, 0.0154, 0.6661], ["Si", 0.8071, 0.7767, 0.9424], ["Zr", 0.1423, 0.2496, 0.8257], ["O", 0.8669, 0.4884, 0.9237], ["O", 0.9412, 0.5142, 0.8087], ["Si", 0.1937, 0.5412, 0.7425], ["O", 0.1224, 0.7075, 0.8522], ["O", 0.9335, 0.1219, 0.7036], ["Si", 0.688, 0.791, 0.8866], ["O", 0.2779, 0.191, 0.8309], ["O", 0.4449, 0.8275, 0.7714], ["O", 0.6344, 0.9787, 0.717], ["Si", 0.4547, 0.0497, 0.8815], ["Zr", 0.0082, 0.5965, 0.8837], ["O", 0.1763, 0.3354, 0.6289], ["O", 0.2051, 0.3229, 0.962], ["O", 0.7161, 0.0392, 0.9408], ["O", 0.5363, 0.0893, 0.7565], ["O", 0.9374, 0.1127, 0.9717], ["Si", 0.1352, 0.1125, 0.7643], ["Si", 0.9586, 0.5672, 0.7763], ["Si", 0.0465, 0.5191, 0.6579], ["Si", 0.0768, 0.9141, 0.9139], ["Si", 0.8041, 0.4323, 0.8282], ["Si", 0.3561, 0.7282, 0.645], ["O", 0.2251, 0.5997, 0.6629], ["O", 0.0489, 0.9923, 0.8883], ["O", 0.2955, 0.6823, 0.7265], ["Si", 0.54, 0.1975, 0.7347], ["O", 0.1636, 0.2037, 0.7364], ["O", 0.3351, 0.1715, 0.9643], ["O", 0.4568, 0.0178, 0.961], ["Si", 0.7624, 0.9864, 0.7001], ["O", 0.4633, 0.8588, 0.6649], ["O", 0.088, 0.5065, 0.9088], ["O", 0.7474, 0.833, 0.7015], ["O", 0.0635, 0.5323, 0.76], ["Si", 0.4779, 0.8416, 0.8037], ["Si", 0.9335, 0.6979, 0.6898], ["Si", 0.0977, 0.2543, 0.7119], ["O", 0.9876, 0.7427, 0.7216], ["O", 0.6123, 0.9898, 0.8125], ["Si", 0.6007, 0.1182, 0.8265], ["O", 0.8009, 0.4931, 0.7641], ["Zr", 0.9929, 0.1981, 0.6513], ["O", 0.4721, 0.4361, 0.6281], ["O", 0.1847, 0.8822, 0.9663], ["O", 0.4273, 0.639, 0.6339], ["O", 0.6608, 0.354, 0.6236], ["Si", 0.6555, 0.6619, 0.702], ["O", 0.023, 0.7334, 0.7755], ["O", 0.7963, 0.9522, 0.8785], ["O", 0.9917, 0.6002, 0.6778], ["O", 0.9719, 0.8985, 0.9411], ["O", 0.0678, 0.1643, 0.7892], ["O", 0.3094, 0.963, 0.8648], ["O", 0.1177, 0.4001, 0.7238], ["O", 0.1856, 0.2897, 0.6826], ["Zr", 0.4252, 0.8967, 0.7345], ["O", 0.9134, 0.2991, 0.9464], ["Si", 0.4823, 0.3417, 0.8981], ["O", 0.5814, 0.0859, 0.8599], ["Si", 0.9916, 0.8557, 0.6377], ["O", 0.68, 0.3542, 0.9628], ["O", 0.6888, 0.4822, 0.8211], ["Si", 0.0809, 0.8337, 0.7478], ["O", 0.3154, 0.7778, 0.6169], ["O", 0.3806, 0.1662, 0.6239], ["O", 0.4488, 0.9561, 0.9074], ["O", 0.6034, 0.9821, 0.6189], ["O", 0.3497, 0.3133, 0.9176], ["Si", 0.3754, 0.5456, 0.7951], ["Si", 0.31, 0.0952, 0.8092], ["O", 0.9959, 0.0057, 0.6291], ["Zr", 0.5529, 0.5306, 0.8369], ["O", 0.0553, 0.5501, 0.9642], ["Si", 0.9919, 0.4599, 0.9364], ["O", 0.7633, 0.6128, 0.6907], ["O", 0.0197, 0.1799, 0.8588], ["O", 0.4012, 0.7325, 0.9613], ["O", 0.2854, 0.4561, 0.8225], ["O", 0.474, 0.4106, 0.869], ["O", 0.2869, 0.5209, 0.7678], ["O", 0.2792, 0.1324, 0.7784], ["O", 0.0386, 0.9522, 0.7555], ["O", 0.5005, 0.3083, 0.7475], ["Si", 0.7299, 0.4729, 0.9399], ["O", 0.1994, 0.933, 0.8167], ["Si", 0.6043, 0.9974, 0.6522], ["Zr", 0.5238, 0.8744, 0.9338], ["O", 0.1304, 0.8623, 0.6258], ["O", 0.3533, 0.8184, 0.8245], ["O", 0.5524, 0.7734, 0.9021]]}, "structure_after_r2scan": {"lattice_angstrom": [[9.567, 5.524, 0.0], [-9.567, 5.524, 0.0], [0.0, 0.0, 47.781]], "sites_fractional": [["Ga", 0.0003, 0.5019, 0.5876], ["Ga", 0.1677, 0.832, 0.5892], ["Ga", 0.0005, 0.0013, 0.5879], ["Ga", 0.1658, 0.334, 0.5892], ["Ga", 0.3282, 0.6734, 0.5853], ["Ga", 0.3358, 0.1615, 0.5866], ["Ga", 0.495, 0.4964, 0.5886], ["Ga", 0.6623, 0.8392, 0.5852], ["Ga", 0.5049, 0.9935, 0.5872], ["Ga", 0.6687, 0.3371, 0.5855], ["Ga", 0.8362, 0.6732, 0.5882], ["Ga", 0.8339, 0.1697, 0.5858], ["N", 0.16, 0.6664, 0.5723], ["N", 0.3373, 0.995, 0.5743], ["N", 0.1686, 0.1679, 0.5751], ["N", 0.3314, 0.5026, 0.5756], ["N", 0.498, 0.8297, 0.5711], ["N", 0.4987, 0.3355, 0.5728], ["N", 0.6618, 0.6671, 0.5762], ["N", 0.8334, 0.9998, 0.5739], ["N", 0.6661, 0.1674, 0.5737], ["N", 0.8351, 0.5056, 0.5741], ["N", 0.0014, 0.8379, 0.5731], ["N", 0.0035, 0.3369, 0.5735], ["Ga", 0.1649, 0.6671, 0.5326], ["Ga", 0.3334, 0.9982, 0.5335], ["Ga", 0.1668, 0.1669, 0.5337], ["Ga", 0.3329, 0.4999, 0.5338], ["Ga", 0.4995, 0.833, 0.5315], ["Ga", 0.4997, 0.3337, 0.5327], ["Ga", 0.666, 0.666, 0.5337], ["Ga", 0.8342, 1.0, 0.5328], ["Ga", 0.6661, 0.1665, 0.5329], ["Ga", 0.8346, 0.5016, 0.5333], ["Ga", 0.0007, 0.8341, 0.5332], ["Ga", 0.0016, 0.335, 0.5331], ["N", 0.0, 0.5, 0.5195], ["N", 0.1667, 0.8333, 0.5195], ["N", 0.0, 0.0, 0.5195], ["N", 0.1667, 0.3333, 0.5195], ["N", 0.3333, 0.6667, 0.5195], ["N", 0.3333, 0.1667, 0.5195], ["N", 0.5, 0.5, 0.5195], ["N", 0.6667, 0.8333, 0.5195], ["N", 0.5, 0.0, 0.5195], ["N", 0.6667, 0.3333, 0.5195], ["N", 0.8333, 0.6667, 0.5195], ["N", 0.8333, 0.1667, 0.5195], ["Ga", 0.0, 0.5, 0.4785], ["Ga", 0.1667, 0.8333, 0.4785], ["Ga", 0.0, 0.0, 0.4785], ["Ga", 0.1667, 0.3333, 0.4785], ["Ga", 0.3333, 0.6667, 0.4785], ["Ga", 0.3333, 0.1667, 0.4785], ["Ga", 0.5, 0.5, 0.4785], ["Ga", 0.6667, 0.8333, 0.4785], ["Ga", 0.5, 0.0, 0.4785], ["Ga", 0.6667, 0.3333, 0.4785], ["Ga", 0.8333, 0.6667, 0.4785], ["Ga", 0.8333, 0.1667, 0.4785], ["N", 0.1667, 0.6667, 0.4651], ["N", 0.3333, 1.0, 0.4651], ["N", 0.1667, 0.1667, 0.4651], ["N", 0.3333, 0.5, 0.4651], ["N", 0.5, 0.8333, 0.4651], ["N", 0.5, 0.3333, 0.4651], ["N", 0.6667, 0.6667, 0.4651], ["N", 0.8333, 1.0, 0.4651], ["N", 0.6667, 0.1667, 0.4651], ["N", 0.8333, 0.5, 0.4651], ["N", 0.0, 0.8333, 0.4651], ["N", 1.0, 0.3333, 0.4651], ["Ga", 0.1667, 0.6667, 0.4241], ["Ga", 0.3333, 1.0, 0.4241], ["Ga", 0.1667, 0.1667, 0.4241], ["Ga", 0.3333, 0.5, 0.4241], ["Ga", 0.5, 0.8333, 0.4241], ["Ga", 0.5, 0.3333, 0.4241], ["Ga", 0.6667, 0.6667, 0.4241], ["Ga", 0.8333, 1.0, 0.4241], ["Ga", 0.6667, 0.1667, 0.4241], ["Ga", 0.8333, 0.5, 0.4241], ["Ga", 0.0, 0.8333, 0.4241], ["Ga", 1.0, 0.3333, 0.4241], ["N", 0.0, 0.5, 0.4107], ["N", 0.1667, 0.8333, 0.4107], ["N", 0.0, 0.0, 0.4107], ["N", 0.1667, 0.3333, 0.4107], ["N", 0.3333, 0.6667, 0.4107], ["N", 0.3333, 0.1667, 0.4107], ["N", 0.5, 0.5, 0.4107], ["N", 0.6667, 0.8333, 0.4107], ["N", 0.5, 0.0, 0.4107], ["N", 0.6667, 0.3333, 0.4107], ["N", 0.8333, 0.6667, 0.4107], ["N", 0.8333, 0.1667, 0.4107], ["Ga", 0.0, 0.5, 0.3698], ["Ga", 0.1667, 0.8333, 0.3698], ["Ga", 0.0, 0.0, 0.3698], ["Ga", 0.1667, 0.3333, 0.3698], ["Ga", 0.3333, 0.6667, 0.3698], ["Ga", 0.3333, 0.1667, 0.3698], ["Ga", 0.5, 0.5, 0.3698], ["Ga", 0.6667, 0.8333, 0.3698], ["Ga", 0.5, 0.0, 0.3698], ["Ga", 0.6667, 0.3333, 0.3698], ["Ga", 0.8333, 0.6667, 0.3698], ["Ga", 0.8333, 0.1667, 0.3698], ["N", 0.1667, 0.6667, 0.3564], ["N", 0.3333, 1.0, 0.3564], ["N", 0.1667, 0.1667, 0.3564], ["N", 0.3333, 0.5, 0.3564], ["N", 0.5, 0.8333, 0.3564], ["N", 0.5, 0.3333, 0.3564], ["N", 0.6667, 0.6667, 0.3564], ["N", 0.8333, 1.0, 0.3564], ["N", 0.6667, 0.1667, 0.3564], ["N", 0.8333, 0.5, 0.3564], ["N", 0.0, 0.8333, 0.3564], ["N", 1.0, 0.3333, 0.3564], ["H", 0.3333, 1.0, 0.335], ["H", 0.1667, 0.1667, 0.335], ["H", 0.3333, 0.5, 0.335], ["H", 0.5, 0.8333, 0.335], ["H", 0.6667, 0.6667, 0.335], ["H", 0.6667, 0.1667, 0.335], ["H", 0.8333, 0.5, 0.335], ["H", 0.0, 0.8333, 0.335], ["H", 1.0, 0.3333, 0.335], ["Ga", 0.0083, 0.5047, 0.0006], ["Ga", 0.1656, 0.8342, 0.0022], ["Ga", 0.9921, 0.0076, 0.9997], ["Ga", 0.1689, 0.3344, 0.9985], ["Ga", 0.3387, 0.674, 0.9968], ["Ga", 0.3335, 0.167, 0.0044], ["Ga", 0.4956, 0.4948, 0.0003], ["Ga", 0.6677, 0.8279, 0.9997], ["Ga", 0.4966, 0.0019, 0.9989], ["Ga", 0.6685, 0.3333, 0.0002], ["Ga", 0.8284, 0.6603, 0.0005], ["Ga", 0.8417, 0.1602, 0.0009], ["N", 0.1735, 0.6719, 0.0139], ["N", 0.3351, 0.0017, 0.0154], ["N", 0.1632, 0.165, 0.0137], ["N", 0.3327, 0.5041, 0.0126], ["N", 0.506, 0.8395, 0.0124], ["N", 0.5026, 0.3321, 0.0149], ["N", 0.663, 0.6597, 0.0133], ["N", 0.8258, 0.9904, 0.0161], ["N", 0.6716, 0.1656, 0.0112], ["N", 0.8377, 0.501, 0.0132], ["N", 0.9923, 0.8344, 0.0116], ["N", 0.0029, 0.3337, 0.0128], ["Ga", 0.1689, 0.6674, 0.0543], ["Ga", 0.3343, 0.0001, 0.0554], ["Ga", 0.1653, 0.1666, 0.0546], ["Ga", 0.3329, 0.5013, 0.0535], ["Ga", 0.5008, 0.8342, 0.0535], ["Ga", 0.5011, 0.3341, 0.0551], ["Ga", 0.6658, 0.6659, 0.0543], ["Ga", 0.8319, 0.9982, 0.0556], ["Ga", 0.6669, 0.1658, 0.0535], ["Ga", 0.8342, 0.5003, 0.0543], ["Ga", 0.9984, 0.8339, 0.0538], ["Ga", 0.0011, 0.3337, 0.054], ["N", 0.0, 0.5, 0.0678], ["N", 0.1667, 0.8333, 0.0678], ["N", 0.0, 0.0, 0.0678], ["N", 0.1667, 0.3333, 0.0678], ["N", 0.3333, 0.6667, 0.0678], ["N", 0.3333, 0.1667, 0.0678], ["N", 0.5, 0.5, 0.0678], ["N", 0.6667, 0.8333, 0.0678], ["N", 0.5, 0.0, 0.0678], ["N", 0.6667, 0.3333, 0.0678], ["N", 0.8333, 0.6667, 0.0678], ["N", 0.8333, 0.1667, 0.0678], ["Ga", 0.0, 0.5, 0.1087], ["Ga", 0.1667, 0.8333, 0.1087], ["Ga", 0.0, 0.0, 0.1087], ["Ga", 0.1667, 0.3333, 0.1087], ["Ga", 0.3333, 0.6667, 0.1087], ["Ga", 0.3333, 0.1667, 0.1087], ["Ga", 0.5, 0.5, 0.1087], ["Ga", 0.6667, 0.8333, 0.1087], ["Ga", 0.5, 0.0, 0.1087], ["Ga", 0.6667, 0.3333, 0.1087], ["Ga", 0.8333, 0.6667, 0.1087], ["Ga", 0.8333, 0.1667, 0.1087], ["N", 0.1667, 0.6667, 0.1221], ["N", 0.3333, 1.0, 0.1221], ["N", 0.1667, 0.1667, 0.1221], ["N", 0.3333, 0.5, 0.1221], ["N", 0.5, 0.8333, 0.1221], ["N", 0.5, 0.3333, 0.1221], ["N", 0.6667, 0.6667, 0.1221], ["N", 0.8333, 1.0, 0.1221], ["N", 0.6667, 0.1667, 0.1221], ["N", 0.8333, 0.5, 0.1221], ["N", 0.0, 0.8333, 0.1221], ["N", 1.0, 0.3333, 0.1221], ["Ga", 0.1667, 0.6667, 0.1631], ["Ga", 0.3333, 1.0, 0.1631], ["Ga", 0.1667, 0.1667, 0.1631], ["Ga", 0.3333, 0.5, 0.1631], ["Ga", 0.5, 0.8333, 0.1631], ["Ga", 0.5, 0.3333, 0.1631], ["Ga", 0.6667, 0.6667, 0.1631], ["Ga", 0.8333, 1.0, 0.1631], ["Ga", 0.6667, 0.1667, 0.1631], ["Ga", 0.8333, 0.5, 0.1631], ["Ga", 0.0, 0.8333, 0.1631], ["Ga", 1.0, 0.3333, 0.1631], ["N", 0.0, 0.5, 0.1765], ["N", 0.1667, 0.8333, 0.1765], ["N", 0.0, 0.0, 0.1765], ["N", 0.1667, 0.3333, 0.1765], ["N", 0.3333, 0.6667, 0.1765], ["N", 0.3333, 0.1667, 0.1765], ["N", 0.5, 0.5, 0.1765], ["N", 0.6667, 0.8333, 0.1765], ["N", 0.5, 0.0, 0.1765], ["N", 0.6667, 0.3333, 0.1765], ["N", 0.8333, 0.6667, 0.1765], ["N", 0.8333, 0.1667, 0.1765], ["Ga", 0.0, 0.5, 0.2174], ["Ga", 0.1667, 0.8333, 0.2174], ["Ga", 0.0, 0.0, 0.2174], ["Ga", 0.1667, 0.3333, 0.2174], ["Ga", 0.3333, 0.6667, 0.2174], ["Ga", 0.3333, 0.1667, 0.2174], ["Ga", 0.5, 0.5, 0.2174], ["Ga", 0.6667, 0.8333, 0.2174], ["Ga", 0.5, 0.0, 0.2174], ["Ga", 0.6667, 0.3333, 0.2174], ["Ga", 0.8333, 0.6667, 0.2174], ["Ga", 0.8333, 0.1667, 0.2174], ["N", 0.1667, 0.6667, 0.2308], ["N", 0.3333, 1.0, 0.2308], ["N", 0.1667, 0.1667, 0.2308], ["N", 0.3333, 0.5, 0.2308], ["N", 0.5, 0.8333, 0.2308], ["N", 0.5, 0.3333, 0.2308], ["N", 0.6667, 0.6667, 0.2308], ["N", 0.8333, 1.0, 0.2308], ["N", 0.6667, 0.1667, 0.2308], ["N", 0.8333, 0.5, 0.2308], ["N", 0.0, 0.8333, 0.2308], ["N", 1.0, 0.3333, 0.2308], ["H", 0.3333, 1.0, 0.2522], ["H", 0.1667, 0.1667, 0.2522], ["H", 0.3333, 0.5, 0.2522], ["H", 0.5, 0.8333, 0.2522], ["H", 0.6667, 0.6667, 0.2522], ["H", 0.6667, 0.1667, 0.2522], ["H", 0.8333, 0.5, 0.2522], ["H", 0.0, 0.8333, 0.2522], ["H", 1.0, 0.3333, 0.2522], ["O", 0.5054, 0.5677, 0.6854], ["O", 0.4992, 0.4847, 0.7917], ["O", 0.5953, 0.1184, 0.6597], ["O", 0.708, 0.812, 0.9618], ["Si", 0.9515, 0.0621, 0.8831], ["O", 0.8765, 0.1854, 0.6223], ["O", 0.4821, 0.1902, 0.8948], ["O", 0.4931, 0.6912, 0.8082], ["O", 0.9919, 0.8368, 0.6712], ["O", 0.4781, 0.4515, 0.9631], ["O", 0.9554, 0.137, 0.9125], ["Zr", 0.6302, 0.4768, 0.7613], ["Si", 0.2446, 0.8429, 0.8398], ["O", 0.7896, 0.6286, 0.9571], ["Si", 0.5554, 0.1913, 0.684], ["O", 0.436, 0.0813, 0.7067], ["Si", 0.8746, 0.1365, 0.9404], ["Zr", 0.3481, 0.4563, 0.6579], ["O", 0.2382, 0.879, 0.7414], ["Si", 0.3391, 0.3214, 0.9505], ["O", 0.6344, 0.6074, 0.7342], ["Si", 0.5103, 0.3043, 0.6352], ["O", 0.7413, 0.2579, 0.8224], ["O", 0.4726, 0.124, 0.8135], ["Si", 0.3083, 0.0121, 0.9515], ["O", 0.5067, 0.2923, 0.6693], ["O", 0.845, 0.4595, 0.8612], ["O", 0.0225, 0.5239, 0.6251], ["O", 0.6211, 0.4465, 0.9148], ["O", 0.9896, 0.3551, 0.6682], ["O", 0.668, 0.2697, 0.7094], ["O", 0.7585, 0.7372, 0.9101], ["O", 0.8502, 0.7254, 0.6248], ["O", 0.6543, 0.6855, 0.8587], ["O", 0.2379, 0.0091, 0.9216], ["O", 0.0335, 0.7575, 0.905], ["O", 0.7523, 0.0064, 0.6664], ["Si", 0.8031, 0.7744, 0.9422], ["Zr", 0.1462, 0.242, 0.8253], ["O", 0.8661, 0.4883, 0.9238], ["O", 0.9429, 0.5034, 0.809], ["Si", 0.1968, 0.5278, 0.7429], ["O", 0.1203, 0.7003, 0.852], ["O", 0.9312, 0.1105, 0.7044], ["Si", 0.6836, 0.7835, 0.8859], ["O", 0.2733, 0.1732, 0.8297], ["O", 0.426, 0.8176, 0.7735], ["O", 0.6304, 0.9631, 0.7168], ["Si", 0.4495, 0.0417, 0.8816], ["Zr", 0.007, 0.5936, 0.8839], ["O", 0.1757, 0.3293, 0.6286], ["O", 0.2018, 0.32, 0.9613], ["O", 0.7087, 0.0334, 0.9391], ["O", 0.5359, 0.0778, 0.7555], ["O", 0.9311, 0.1093, 0.9705], ["Si", 0.1389, 0.1016, 0.7638], ["Si", 0.9596, 0.5519, 0.7763], ["Si", 0.0483, 0.5126, 0.6575], ["Si", 0.0727, 0.9116, 0.914], ["Si", 0.8054, 0.4236, 0.8286], ["Si", 0.3577, 0.7192, 0.6446], ["O", 0.2263, 0.5912, 0.6624], ["O", 0.045, 0.9888, 0.8882], ["O", 0.2986, 0.6681, 0.7265], ["Si", 0.5424, 0.1847, 0.7332], ["O", 0.1658, 0.1895, 0.7355], ["O", 0.3335, 0.1699, 0.9639], ["O", 0.4532, 0.0134, 0.9604], ["Si", 0.7613, 0.9747, 0.7004], ["O", 0.4681, 0.8474, 0.6644], ["O", 0.0856, 0.5018, 0.9086], ["O", 0.7466, 0.8214, 0.7006], ["O", 0.0702, 0.5214, 0.761], ["Si", 0.4759, 0.832, 0.8048], ["Si", 0.9342, 0.6919, 0.6888], ["Si", 0.0963, 0.2411, 0.7119], ["O", 0.9809, 0.7323, 0.721], ["O", 0.6126, 0.9817, 0.8124], ["Si", 0.6011, 0.1096, 0.8267], ["O", 0.8036, 0.4709, 0.7631], ["Zr", 0.9928, 0.191, 0.6511], ["O", 0.4708, 0.429, 0.6282], ["O", 0.1812, 0.8793, 0.966], ["O", 0.4274, 0.6289, 0.6333], ["O", 0.662, 0.3511, 0.6233], ["Si", 0.6568, 0.6501, 0.701], ["O", 0.0173, 0.717, 0.7746], ["O", 0.7918, 0.9432, 0.8765], ["O", 0.9966, 0.5979, 0.6769], ["O", 0.9676, 0.8969, 0.941], ["O", 0.0756, 0.1584, 0.7886], ["O", 0.3054, 0.962, 0.8641], ["O", 0.1173, 0.3868, 0.7241], ["O", 0.1812, 0.2767, 0.6823], ["Zr", 0.421, 0.8833, 0.7351], ["O", 0.905, 0.2939, 0.945], ["Si", 0.481, 0.3335, 0.8982], ["O", 0.5763, 0.0775, 0.86], ["Si", 0.9939, 0.8536, 0.6374], ["O", 0.6769, 0.3523, 0.9626], ["O", 0.6914, 0.4731, 0.8208], ["Si", 0.0761, 0.8198, 0.7473], ["O", 0.3188, 0.7735, 0.617], ["O", 0.3828, 0.162, 0.6232], ["O", 0.4361, 0.9401, 0.9067], ["O", 0.6098, 0.9628, 0.6179], ["O", 0.3487, 0.3104, 0.9171], ["Si", 0.3847, 0.5374, 0.7942], ["Si", 0.3121, 0.082, 0.8081], ["O", 0.9971, 0.0032, 0.6287], ["Zr", 0.5514, 0.518, 0.8365], ["O", 0.0542, 0.5441, 0.964], ["Si", 0.9889, 0.4557, 0.9362], ["O", 0.764, 0.6039, 0.6881], ["O", 0.0166, 0.1715, 0.8575], ["O", 0.3956, 0.7248, 0.9608], ["O", 0.3021, 0.4477, 0.8224], ["O", 0.4719, 0.3925, 0.8679], ["O", 0.2917, 0.5054, 0.7674], ["O", 0.2836, 0.1207, 0.7772], ["O", 0.0382, 0.9405, 0.7559], ["O", 0.5057, 0.2994, 0.7451], ["Si", 0.7278, 0.4714, 0.9398], ["O", 0.2072, 0.9173, 0.8145], ["Si", 0.608, 0.9838, 0.6513], ["Zr", 0.5179, 0.8657, 0.9331], ["O", 0.1319, 0.8602, 0.625], ["O", 0.3609, 0.8075, 0.8284], ["O", 0.5478, 0.7671, 0.9012]]}, "definitions": "The barrier for holes is the channel's valence edge less the insulator's, and that for electrons is the insulator's conduction edge less the channel's. By our own rule, the glass's valence edge passes over one filled level for every 20 anions, which in oxides usually puts it 0.2 to 0.7 eV under the highest, and with nitrogen can put it further. Its conduction edge passes over up to as many empty levels that are spread over fewer than ten atoms.", "run_times": ["r²SCAN and HSE06 on the channel's crystal (4 atoms): 11 s on 16 vCPUs (Intel Xeon).", "melt, quench and vibrations of the glass with PET-MAD, 6 runs (105 atoms): 2,096 to 2,919 s each on 4 vCPUs (AMD EPYC).", "r²SCAN relaxation of the glass in the DFT code, 6 runs (105 atoms): 147 to 298 s each on 16 vCPUs (AMD EPYC, Intel Xeon).", "levels of the glass in the DFT code, once with HSE06 and twice with dielectric-dependent PBE0, 6 runs (105 atoms): 172 to 448 s each on 16 vCPUs (AMD EPYC, Intel Xeon).", "melt and quench of the insulator on the channel with PET-MAD, 10 runs (297 atoms): 1,049 to 2,333 s each on 16 vCPUs (AMD EPYC, Intel Xeon).", "r²SCAN relaxation of the stack in the DFT code, 10 runs (387 atoms): 386 to 606 s each on 16 vCPUs (AMD EPYC, Intel Xeon)."]}